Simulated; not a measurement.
{"formula": "Mg2Cu3Si", "space_group": "P6_3/mmc", "property": "Seebeck coefficient against doping and temperature", "of": {"carriers": "electrons"}, "method": {"name": "Boltzmann equation at a constant relaxation time, on r²SCAN's bands with spin–orbit coupling", "program": "The DFT code and BoltzTraP2 26.3.1", "known_error": "In our tests on six undoped semimetals at 300 K, it had the wrong sign in four, and missed the measured coefficients by 9 to 177 μV/K. In later tests with the DFT code on ScAs and WSi₂, whose bands overlap by over 1 eV, it had the right signs, and missed their small coefficients by up to 7 μV/K. Our only test on a doped crystal whose bands overlap by over 0.1 eV in r²SCAN was Cu₃SbSe₄, which is really a semiconductor, and there it missed measured coefficients by up to 340 μV/K."}, "notes": ["Each mass is that of one parabolic band with as many electrons and the same conductivity or Seebeck coefficient. Those are of the electrons alone, and count the undoped crystal's own among them.", "The values without an axis are for grains of all orientations side by side.", "While one sign of carrier conducts, the coefficient depends on how the relaxation time changes with energy, and not on its length. The second set of values has scattering in proportion to the density of states, which in doped crystals missed measurements by more, nearly always falling short, and sometimes had the wrong sign. Among undoped semimetals it had the measured sign in CoSi, NbP, NbAs, TaAs and ScAs, but on r²SCAN's bands not in Fe₂VAl.", "Doping only moves the Fermi level in the static crystal's bands, which is crude at 10²¹ per cm³. Phonon drag and polarons are left out, and whether the crystal can be so doped or so heated isn't calculated."], "caution": "Some of these results are doubtful; see the notes after them.", "values": {"seebeck_coefficient_microvolt_per_K": null}, "structure": {"cell": {"a": 4.977, "c": 7.821}, "sites": [["Mg", "4f", "1/3", "2/3", 0.0607], ["Cu", "6h", 0.8316, 0.6632, 0.25], ["Si", "2a", 0, 0, 0]], "relaxed_in": "r²SCAN", "starting_structure": "a calculated one from the Materials Project"}, "ground_state": {"method": "r²SCAN", "program": "dft", "energy_above_hull_meV_per_atom": 0, "magnetic_order": "none"}, "notes_on_the_results": {"notes": ["The interpolation misses further points by about 19 meV and puts a band edge 86 meV beyond every calculated level, which is more than our check allows. So the figures are only a guide, and aren't counted as this crystal's values.", "The undoped crystal's own electrons and holes change the coefficient by 10 μV/K or more up to 10²¹ per cm³ at 300 K, up to 10²¹ at 600 K and up to 10²¹ at 900 K, and the second set's often at heavier doping and lower temperature too. Those values, of which some even have their sign reversed, hang on the overlap, and on giving electrons and holes the same relaxation time. r²SCAN can close a real gap.", "The bands have an overlap of 2.12 eV, against an overlap of 2.21 eV without spin–orbit coupling. A narrow gap or an overlap can change much with the method, and these results with it.", "Within 0.3 eV of their bottom, the conduction bands have minima at Γ (one valley).", "BoltzTraP2 interpolated the bands from 680 k-points that symmetry leaves distinct, and misses further points in and around the overlap by about 19 meV.", "If the real crystal has a gap, even HSE06 may leave it too narrow or closed, since the structure was relaxed without one, which can move the bonds that set it.", "The undoped values hang on the overlap, and the coefficient above all on the assumption that electrons and holes have the same relaxation time. At 300 K the two sets disagree even in its sign, so the bands alone don't settle it.", "No doping that was calculated gives the coefficient the carriers' own sign, so they have no power factor."]}, "run_times": {"this_property": ["r²SCAN+SOC single point with band energies, 6 runs (12 atoms, 486 k-points): from 32 s (bands at 30 k-points) to 52 s (bands at 174 k-points) on 16 vCPUs (AMD EPYC), summing to 4.4 min.", "BoltzTraP2, band interpolation and Boltzmann transport (12 atoms, 16 bands, 680 irreducible k-points): 32 s on 4 vCPUs (AMD EPYC).", "BoltzTraP2, band interpolation and search for valleys (12 atoms, 16 bands, 680 irreducible k-points): 24 s on 4 vCPUs (AMD EPYC).", "Together these used 74 vCPU-minutes."]}}